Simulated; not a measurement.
{"formula": "Zn5SeS4", "space_group": "I-4m2", "property": "Bader charges", "method": {"name": "r²SCAN, with Bader's analysis of the density", "program": "our DFT code", "known_error": "In our tests on over 100 crystals, our DFT code's and VASP's mean charges of an element differed by 0.01 e in the median, and by about 0.3 e at most, in perchlorates, where our DFT code's match a calculation with all the electrons."}, "notes": ["Sites are numbered by element in the order of the structure's list, and are given only where an element's atoms differ by 0.05 e or more.", "A Bader charge is not an oxidation state: in a salt it's usually smaller, and in an alloy it also counts how the atoms share the space.", "Our own script averages the atoms' charges, and gives any maximum of the density on a bond between two like atoms of a non-metal or metalloid to those atoms.", "The remaining notes are on the crystal's structure and ground state.", "The gap in r²SCAN is typically 20 to 30% too narrow, by our tests."], "values": {"mean_charges_e": {"Zn": 0.94, "Se": -0.84, "S": -0.96}, "charges_of_unlike_sites_e": {"Zn1": 0.97, "Zn2": 0.9, "Zn3": 0.96}, "mean_basin_volumes_Å3": {"Zn": 13.4, "Se": 29.6, "S": 26.3}}, "structure": {"cell": {"a": 3.851, "c": 27.201}, "sites": [["Zn", "2a", 0, 0, 0], ["Zn", "4e", 0, 0, 0.1957], ["Zn", "4e", 0, 0, 0.4022], ["Se", "2c", 0, 0.5, 0.25], ["S", "4f", 0, 0.5, 0.0489], ["S", "4f", 0, 0.5, 0.6468]], "relaxed_in": "r²SCAN", "starting_structure": "a calculated one from the Materials Project"}, "ground_state": {"method": "r²SCAN", "program": "our DFT code", "energy_above_hull_meV_per_atom": 6, "magnetic_order": "none"}, "run_times": {"this_property": ["Our DFT code, r²SCAN single point with Bader charges (10 atoms, 200 k-points): 18 s on 4 vCPUs (AMD EPYC)."]}}